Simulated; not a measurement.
{"formula": "Sc4Rh2PdSn", "space_group": "R-3m", "property": "optical response and colour of a metal", "method": {"name": "r²SCAN", "program": "dft", "known_error": "In our tests on 21 metals, its reflectance near 633 nm missed the measured one by 4 percentage points in the median, but by 19 to 28 in copper, TiN and AuAl₂, and in an earlier test by 38 in VN."}, "notes": ["The spectrum is that of independent particles, without local fields or spin–orbit coupling. The free electrons' damping isn't calculated, but taken as 0.1 eV. The transitions between bands are smeared by 0.1 eV, and their lifetimes, which would smooth peaks and dips, are left out.", "A reflectance is a flat surface's at normal incidence, and the colour is that of its mirror reflection in daylight. They and ε are means over polarisations. The film is free-standing and has that mean ε, and the sunlight is AM1.5G. The sphere is far smaller than the wavelength, and a value for a range is a mean over photon energy. The dip is the lowest clear local minimum from 390 to 750 nm, and its place is only rough.", "The lowest plasmon is taken as the first energy at which ε₁ rises through zero with an ε₂ under 2, or under 5 if that zero is sharp. The strongest peak of energy loss can lie far higher. Over 8 eV ε₁ often grazes zero, so the plasmon can be many eV wide, and another zero could have counted. Its energy hasn't been tested against measurement."], "values": {"unscreened_plasma_energy_of_free_electrons_eV": 3.78, "least_unscreened_plasma_energy_over_polarisations_eV": 3.49, "polarisation_of_plasmon_and_onset": "across c", "lowest_plasmon_eV": 12.94, "interband_onset_eV": null, "reflectance_percent": {"450 nm": 37, "550 nm": 31, "633 nm": 39, "650 nm": 43}, "permittivity_at_633_nm": {"ε1": -0.99, "ε2": 6.8}, "dip_in_reflectance": {"wavelength_nm": 530, "reflectance_percent": 31}, "interband_ε2": {"0.5 eV": 91, "0.75 eV": 54, "1 eV": 27, "1.25 eV": 16, "1.5 eV": 11, "2 eV": 6.6, "3 eV": 11, "5 eV": 12}, "plasmonic_quality_−ε1/ε2_at_633_nm": 0.15, "colour_CIELAB": {"L*": 64, "a*": 8, "b*": -5, "C*": 9}, "sunlight_absorbed_by_an_opaque_piece_percent": 43, "daylight_through_a_10_nm_film_percent": 50, "width_of_hyperbolic_range_eV": 0.0, "absorption_of_a_small_sphere_in_water_um2_per_um3": {"400 to 700 nm": 19, "700 to 1350 nm": 8.0}, "mean_interband_ε2_from_800_to_2500_nm": 34}, "structure": {"cell": {"a": 4.688, "c": 23.153}, "sites": [["Sc", "6c", 0, 0, 0.1183], ["Sc", "6c", 0, 0, 0.3702], ["Rh", "6c", 0, 0, 0.2497], ["Pd", "3a", 0, 0, 0], ["Sn", "3b", 0, 0, 0.5]], "relaxed_in": "r²SCAN", "starting_structure": "a calculated one from the Alexandria database"}, "ground_state": {"method": "r²SCAN", "program": "dft", "energy_above_hull_meV_per_atom": 102, "magnetic_order": "none"}, "notes_on_the_results": {"notes": ["The free electrons' plasma energy is 3.78 eV (3.9 across c and 3.5 along c). The plasmon is given for light polarised across c, where the crystal conducts best. That polarisation's ε₁ first rises through zero at 2.02 eV, but with an ε₂ of 6.7 that is too damped to count as a plasmon. The lowest zero that is sharp, or has little loss, is the plasmon at 12.94 eV.", "Up to 8 eV, the mean ε₂ of the transitions between bands has a local peak of 16 at 4.3 eV. For light polarised across c, the ε₂ of the transitions between bands is already over 1 at 0.3 eV, the lowest energy that is looked at, so no onset is given. A clear window, in which it stays under 1 just above the plasmon, is looked for only where the plasmon lies under 5 eV.", "Between 0.5 and 5 eV, a small sphere of it in water absorbs with its most prominent peak at 1.89 eV, where its cross-section for each volume is 28 μm² per μm³ and ε is −2.3 + 6.9i. By 5 eV that cross-section has risen further, to 45. The sphere's plasmon needs ε₁ near −3.5 and a small ε₂.", "From 4.35 eV to 4.43 eV, ε₁ is negative for one polarisation and positive for another. But to count as hyperbolic it has to be larger in size than ε₂ in both, and no such range is 0.05 eV wide. Within that stretch it comes nearest at 4.38 eV, where ε is 0.76 + 15i across c and −1.0 + 16i along c."]}, "run_times": {"this_property": ["r²SCAN single point with independent-particle optics (8 atoms, 500 k-points, 135 bands, k·p interpolation between the k-points): 2.1 min on 4 vCPUs (Intel Xeon)."]}}